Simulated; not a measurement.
{"formula": "Ag4TeO5", "space_group": "I4/m", "property": "band gap", "method": {"name": "HSE06, without phonons or spin–orbit coupling, but for the values that name the coupling", "program": "dft", "known_error": "In our tests on 80 compounds of Cu or Ag, HSE06 missed the measured gap by 0.35 eV on average, and was usually too narrow."}, "notes": ["The change that spin–orbit coupling makes to the gap is from HSE06 made self-consistent with it.", "Coordinates of k are in the reciprocal axes of the conventional cell.", "The remaining notes are on the crystal's structure and ground state.", "The ground state's two gaps alone don't show whether spin–orbit coupling has inverted the bands."], "values": {"band_gap_eV": 0.87, "gap_type": "indirect", "valence_top_at": "zone-boundary point k = (1, 0, 0)", "conduction_bottom_at": "Γ", "least_direct_gap_eV": 1.01, "least_direct_gap_at": "Γ", "band_gap_with_spin_orbit_eV": 0.86, "least_direct_gap_with_spin_orbit_eV": 0.99}, "structure": {"cell": {"a": 8.395, "c": 3.901}, "sites": [["Ag", "8h", 0.142, 0.3822, 0], ["Te", "2a", 0, 0, 0], ["O", "2b", 0, 0, 0.5], ["O", "8h", 0.0848, 0.7866, 0]], "relaxed_in": "r²SCAN", "starting_structure": "a calculated one from the Alexandria database"}, "ground_state": {"method": "r²SCAN", "program": "dft", "energy_above_hull_meV_per_atom": 18, "band_gap_eV": 0.12, "band_gap_with_spin_orbit_eV": 0.11, "magnetic_order": "none"}, "notes_on_the_results": {"notes": ["The remaining notes are on the crystal's structure and ground state.", "Another structure of this formula, one from the Materials Project in space group C2/c, lies 8 meV per atom below the crystal."]}, "run_times": {"this_property": ["HSE06 single point with band energies (10 atoms, 192 k-points, bands at 1 k-point): 38 s on 16 vCPUs (AMD EPYC).", "HSE06 single point (10 atoms, 192 k-points): 37 s on 16 vCPUs (AMD EPYC).", "HSE06+SOC single point (10 atoms, 192 k-points): 2.1 min on 16 vCPUs (AMD EPYC).", "HSE06+SOC single point with band energies (10 atoms, 192 k-points, bands at 3 k-points): 2.8 min on 32 vCPUs (AMD EPYC).", "Together these used 2.4 vCPU-hours."]}}